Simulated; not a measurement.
{"formula": "RbGaSnTe3", "space_group": "Cmcm", "property": "Bader charges", "method": {"name": "r²SCAN+rVV10, with Bader's analysis of the density", "program": "our DFT code", "known_error": "In our tests on over 100 crystals, our DFT code's and VASP's mean charges of an element differed by 0.01 e in the median, and by about 0.3 e at most, in perchlorates, where our DFT code's match a calculation with all the electrons."}, "notes": ["Sites are numbered by element in the order of the structure's list, and are given only where an element's atoms differ by 0.05 e or more.", "A Bader charge is not an oxidation state: in a salt it's usually smaller, and in an alloy it also counts how the atoms share the space.", "Our own script averages the atoms' charges, and gives any maximum of the density on a bond between two like atoms of a non-metal or metalloid to those atoms.", "Electrons between the atoms, as in an electride, count as an atom's unless the density has a maximum there.", "The values leave out spin–orbit coupling."], "structure": {"cell": {"a": 4.455, "b": 15.856, "c": 11.833}, "sites": [["Rb", "4c", 0, 0.2592, 0.25], ["Ga", "4c", 0, 0.5468, 0.25], ["Sn", "4a", 0, 0, 0], ["Te", "4c", 0, 0.9444, 0.25], ["Te", "8f", 0, 0.3669, 0.5627]], "relaxed_in": "r²SCAN+rVV10", "starting_structure": "a calculated one from the Open Quantum Materials Database"}, "values": {"mean_charges_e": {"Rb": 0.79, "Ga": 0.63, "Sn": 0.75, "Te": -0.72}, "charges_of_unlike_sites_e": {"Te1": -0.68, "Te2": -0.74}, "mean_basin_volumes_Å3": {"Rb": 29.6, "Ga": 18.0, "Sn": 24.2, "Te": 45.7}}, "ground_state": {"method": "r²SCAN+rVV10", "program": "our DFT code", "energy_above_hull_meV_per_atom": 26, "magnetic_order": "none"}, "run_times": {"this_property": ["Our DFT code, r²SCAN+rVV10 single point with Bader charges (12 atoms, 288 k-points): 34 s on 16 vCPUs (Intel Xeon)."]}}